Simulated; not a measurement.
{"formula": "PtAlCrO6", "space_group": "P4_2nm", "property": "relaxed structure and formation energy", "method": {"name": "r²SCAN", "program": "our DFT code", "known_error": "On oxides and halides in our tests, it missed measured formation enthalpies by 0.07 eV per atom and volumes by 1% on average. Its competing phases and elements may have used any of our builds. Put on one zero, their energies agreed within 0.13 meV per atom in nine of ten, but about one magnetic run in fifty ended in another state."}, "notes": ["A learned potential took the relaxation's first steps, and DFT finished it. No distortion of lower symmetry was looked for, except any that an order of spins or orbitals brings, so the crystal may be unstable against one.", "The values with spin–orbit coupling rest on a further run, with no atom moved and the spins started along c. All the others leave it out. In our tests on six compounds, our DFT code and VASP differed by 0.01 eV per atom on average in the coupling's effect on the formation energy.", "The hull is built from a list of measured and predicted phases of these elements, in the same method. Most of those were relaxed by a learned potential and then loosely by DFT, which in a few left the potential's cell as it was.", "In our tests the cohesive energies of 22 transition metals missed by 0.4 eV per atom on average, and a compound carries its elements' errors in proportion.", "A label such as O1 counts that element's sites, in the structure's order.", "Our list of phases has no other structure of this formula, so none was compared.", "Without a U, r²SCAN can turn an insulating oxide or halide with moments into a metal.", "r²SCAN can give a metal moments that are too large, or that the real one lacks, and can choose the wrong order."], "caution": "Some of these results are doubtful; see the notes after them.", "values": {"formation_energy_eV_per_atom": -1.85, "energy_above_hull_meV_per_atom": 21, "cohesive_energy_eV_per_atom": 5.16, "band_gap_eV": 0.0, "states_at_fermi_level_per_eV_per_atom": 0.09, "unenhanced_sommerfeld_coefficient_mJ_per_K2_per_mol_of_atoms": 0.21, "density_g_per_cm3": 7.07, "volume_Å3_per_atom": 9.66, "magnetic_order": "ferromagnetic", "kind_of_order_is_decided_in_this_method": true, "net_moment_μB_per_formula_unit": 1.0, "formation_energy_with_spin_orbit_eV_per_atom": -1.862, "band_gap_with_spin_orbit_eV": 0.0, "states_at_fermi_level_with_spin_orbit_per_eV_per_atom": 0.1, "dimensions_of_bonding": 3, "is_polar": true, "nearest_neighbours_Å": {"Cr–O": 1.88, "Al–O": 1.89, "Pt–O": 1.95}, "neighbours": {"Pt": "6 O (2 at 1.95 and 4 at 1.98 Å) [PtO₆ octahedron, angles 77 to 102°]", "Al": "6 O at 1.89 Å [AlO₆ octahedron, angles 77 to 100°]", "Cr": "6 O (4 at 1.88 and 2 at 1.89 Å) [CrO₆ octahedron, angles 78 to 100°]", "O1": "1 Cr at 1.88 Å, 1 Al at 1.89 Å and 1 Pt at 1.95 Å", "O2": "1 Cr at 1.88 Å, 1 Al at 1.89 Å and 1 Pt at 1.98 Å", "O3": "1 Al at 1.89 Å, 1 Cr at 1.89 Å and 1 Pt at 1.98 Å"}, "shortest_distances_of_other_pairs_Å": {"Al–Cr": 2.94, "Pt–Al": 2.95, "Pt–Cr": 2.98}, "lowest_mixture_of_other_formulas": [{"formula": "Cr5O12", "space_group": "Pbcn", "share_of_atoms": 0.378, "formation_energy_eV_per_atom": -1.969, "structure_is_from": "the Materials Project"}, {"formula": "PtO2", "space_group": "Pnnm", "share_of_atoms": 0.333, "formation_energy_eV_per_atom": -0.625, "structure_is_from": "the Materials Project"}, {"formula": "Al2O3", "space_group": "R-3c", "share_of_atoms": 0.278, "formation_energy_eV_per_atom": -3.308, "structure_is_from": "the Materials Project"}, {"formula": "O2", "space_group": "C2/m", "share_of_atoms": 0.011, "formation_energy_eV_per_atom": -0.028, "structure_is_from": "the Materials Project"}], "energy_above_that_mixture_meV_per_atom": 21}, "structure": {"cell": {"a": 4.428, "c": 8.872}, "sites": [["Pt", "2a", 0, 0, 0], ["Al", "2a", 0, 0, 0.3329], ["Cr", "2a", 0, 0, 0.6645], ["O", "4c", 0.1883, 0.1883, 0.499], ["O", "4c", 0.1996, 0.1996, 0.173], ["O", "4c", 0.1983, 0.1983, 0.8255]], "relaxed_in": "r²SCAN", "before_relaxation": {"source": "a calculated one from the Alexandria database", "space_group": "P4_2nm", "cell": {"a": 4.5, "c": 9.031}, "sites": [["Pt", "2a", 0, 0, 0], ["Al", "2a", 0, 0, 0.334], ["Cr", "2a", 0, 0, 0.6652], ["O", "4c", 0.19, 0.19, 0.4969], ["O", "4c", 0.196, 0.196, 0.1731], ["O", "4c", 0.2001, 0.2001, 0.8286]]}}, "notes_on_the_results": {"notes": ["The states at the Fermi level are averaged over about 0.1 eV. Its bands overlap so little that this average may be what gives it most of them, so they and the Sommerfeld coefficient are only rough.", "Through its 6 O, Pt shares edges with 1 Al and 1 Cr, and corners with 4 Al and 4 Cr. Through its 6 O, Al shares edges with 1 Pt and 1 Cr, and corners with 4 Pt and 4 Cr. Through its 6 O, Cr shares edges with 1 Pt and 1 Al, and corners with 4 Pt and 4 Al.", "The formation energy is relative to fcc Pt, fcc Al, antiferromagnetic bcc Cr and O₂ molecules.", "The relaxed crystal is itself among the listed phases, one from Alexandria.", "It has no gap, as the valence and conduction bands overlap, by at least 0.06 eV.", "With spin–orbit coupling it has no gap, as the valence and conduction bands, of both spins together, overlap by at least 0.05 eV. Without it there is none, as they overlap by at least 0.06 eV. The two overlaps come from different k-points, so a change in them needn't all be the coupling's."]}, "run_times": {"relaxation_and_ground_state": ["The learned potential PET-OMat, first guess at the structure, which DFT may not use (18 atoms): 11 s on 4 vCPUs (AMD EPYC).", "Our DFT code, r²SCAN single point, 10 runs (18 atoms): from 16 s (192 k-points, light settings) to 32 s (256 k-points, spin-polarised, light settings) on 4 vCPUs (AMD EPYC), summing to 4.1 min.", "Our DFT code, r²SCAN single point, 18 runs (spin-polarised): from 11 s (18 atoms, 192 k-points, light settings) to 2.5 min (36 atoms, 256 k-points) on 16 vCPUs (AMD EPYC), summing to 9.2 min.", "Our DFT code, r²SCAN relaxation, 4 runs (spin-polarised): from 24 s (18 atoms, 216 k-points, 6 steps) to 95 s (36 atoms, 144 k-points, 6 steps) on 16 vCPUs (AMD EPYC), summing to 4.1 min.", "Our DFT code, r²SCAN single point with band energies, 5 runs (18 atoms, 512 k-points, spin-polarised): from 22 s (bands at 18 k-points) to 55 s (bands at 372 k-points) on 16 vCPUs (AMD EPYC), summing to 2.7 min.", "Our DFT code, r²SCAN single point with density of states (18 atoms, 128 k-points, 1,024-point k-mesh for the density of states, spin-polarised): 32 s on 16 vCPUs (AMD EPYC).", "Our DFT code, r²SCAN+SOC single point with density of states (18 atoms, 128 k-points, 1,024-point k-mesh for the density of states): 2.8 min on 16 vCPUs (AMD EPYC).", "Our DFT code, r²SCAN+SOC single point with band energies (18 atoms, 128 k-points, bands at 17 k-points): 83 s on 16 vCPUs (AMD EPYC).", "Together these used 5.8 vCPU-hours."]}}